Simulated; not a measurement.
{"formula": "Tl2PuTeSe4", "space_group": "P2/m", "property": "relaxed structure and formation energy", "method": {"name": "r²SCAN+rVV10", "program": "dft", "known_error": "On compounds of Pa to Cm in our tests, with or without rVV10, it missed over 50 measured formation enthalpies by 0.07 to 0.08 eV per atom and 147 volumes by 2.2% on average."}, "notes": ["A learned potential took the relaxation's first steps, and DFT finished it. No distortion of lower symmetry was looked for, except any that an order of spins or orbitals brings, so the crystal may be unstable against one.", "The values with spin–orbit coupling rest on a further run, with no atom moved and the spins started along c. All the others leave it out. With Pa to Cm we haven't tested the coupling's effect on the formation energy against measurement, and it can differ much between functionals and between programs.", "The hull is built from a list of measured and predicted phases of these elements, in the same method. Most of those were relaxed by a learned potential and then loosely by DFT, which in a few left the potential's cell as it was.", "In our tests the cohesive energies of Th to Cm missed by up to 1 eV per atom.", "Without spin–orbit coupling, which lowers free atoms of Tl, Pb, Bi and Po, the cohesive energy is too high.", "The density takes Pu's mass number as 244.", "The states at the Fermi level are averaged over about 0.1 eV.", "A label such as Tl1 counts that element's sites, in the structure's order.", "Our list of phases has no other structure of this formula, so none was compared.", "A partly filled 5f shell has several states in r²SCAN, and a calculation can end in one that is up to 0.1 eV per atom above the lowest, with another gap and another ranking of the magnetic orders.", "The moments on plutonium are the spins alone, without the orbital moment, which opposes the spin and is usually as large or larger. The real moments on plutonium, and their order, may be quite different, or they may vanish. With five 5f electrons plutonium's real moment is about 1 μB at most, and with six it is zero, so a larger spin here doesn't mean a larger real moment.", "Plutonium has no stable isotope, so this crystal is radioactive.", "r²SCAN puts the filled 5f levels of plutonium too high and the empty ones too low, which can close a gap, and then makes its magnetic order unreliable.", "r²SCAN+rVV10 can give a metal moments that are too large, or that the real one lacks, and can choose the wrong order."], "caution": "Some of these results are doubtful; see the notes after them.", "structure": {"cell": {"a": 7.841, "b": 4.071, "c": 8.554, "beta": 114.69}, "sites": [["Tl", "1a", 0, 0, 0], ["Tl", "1h", 0.5, 0.5, 0.5], ["Pu", "1c", 0, 0, 0.5], ["Te", "1e", 0.5, 0.5, 0], ["Se", "2m", 0.3955, 0, 0.7459], ["Se", "2n", 0.0645, 0.5, 0.3079]], "relaxed_in": "r²SCAN+rVV10", "before_relaxation": {"source": "a calculated one from the Alexandria database", "space_group": "P2/m", "cell": {"a": 8.116, "b": 4.111, "c": 8.554, "beta": 114.42}, "sites": [["Tl", "1a", 0, 0, 0], ["Tl", "1h", 0.5, 0.5, 0.5], ["Pu", "1c", 0, 0, 0.5], ["Te", "1e", 0.5, 0.5, 0], ["Se", "2m", 0.3822, 0, 0.746], ["Se", "2n", 0.0719, 0.5, 0.3149]]}}, "values": {"formation_energy_eV_per_atom": -0.717, "energy_above_hull_meV_per_atom": 98, "cohesive_energy_eV_per_atom": 3.43, "band_gap_eV": 0.0, "states_at_fermi_level_per_eV_per_atom": 0.35, "unenhanced_sommerfeld_coefficient_mJ_per_K2_per_mol_of_atoms": 0.83, "density_g_per_cm3": 7.34, "volume_Å3_per_atom": 31.01, "magnetic_order": "ferromagnetic", "kind_of_order_is_decided_in_this_method": false, "net_moment_μB_per_formula_unit": 4.21, "formation_energy_with_spin_orbit_eV_per_atom": -0.692, "band_gap_with_spin_orbit_eV": 0.0, "states_at_fermi_level_with_spin_orbit_per_eV_per_atom": 0.36, "dimensions_of_bonding": 3, "is_polar": false, "nearest_neighbours_Å": {"Pu–Se": 2.79, "Te–Se": 2.84, "Tl–Se": 3.11}, "neighbours": {"Tl1": "4 Se at 3.20 Å [TlSe₄ square, angles 79 to 101°]", "Tl2": "6 Se (2 at 3.11 and 4 at 3.27 Å) [TlSe₆ octahedron, angles 77 to 103°]", "Pu": "6 Se (4 at 2.79 and 2 at 2.93 Å) [PuSe₆ octahedron, angles 86 to 94°]", "Te": "4 Se at 2.84 Å [TeSe₄ square]", "Se1": "2 Te at 2.84 Å, 1 Pu at 2.93 Å and 2 Tl at 3.27 Å", "Se2": "2 Pu at 2.79 Å (94° apart) and 3 Tl (1 at 3.11 and 2 at 3.20 Å)"}, "lowest_mixture_of_other_formulas": [{"formula": "Pu2Se5", "space_group": "P4_2/nmc", "share_of_atoms": 0.35, "formation_energy_eV_per_atom": -1.448, "structure_is_by_analogy": true}, {"formula": "Tl4TeSe4", "space_group": "C2", "share_of_atoms": 0.338, "formation_energy_eV_per_atom": -0.336, "structure_is_by_analogy": true}, {"formula": "Tl4PuSe4", "space_group": "C2/m", "share_of_atoms": 0.225, "formation_energy_eV_per_atom": -0.864, "structure_is_from": "Alexandria"}, {"formula": "Te", "share_of_atoms": 0.087}], "energy_above_that_mixture_meV_per_atom": 98}, "notes_on_the_results": {"notes": ["Through its 4 Se, Tl1 shares edges with 2 Tl and 2 Pu, and corners with 4 Tl (Tl–Se–Tl 101°) and 4 Pu. Through its 6 Se, Tl2 shares edges with 2 Tl, 4 Pu and 2 Te, and corners with 4 Tl (Tl–Se–Tl 101°) and 4 Te. Through its 6 Se, Pu shares edges with 6 Tl and 2 Pu, and corners with 4 Tl and 4 Te. Through its 4 Se, Te shares edges with 2 Tl and 2 Te, and corners with 4 Tl and 4 Pu.", "The formation energy is relative to hcp Tl, distorted δ-Pu (not its usual form, antiferromagnetic in r²SCAN+rVV10, unlike the real metal), trigonal Te and trigonal Se.", "The magnetic order is undecided, since the lowest states are too close to rank with confidence.", "The magnetic order is in doubt, since the runs that ranked the orders may have filled the orbitals differently."]}, "run_times": {"relaxation_and_ground_state": ["The learned potential PET-OMat, first guess at the structure, which DFT may not use (8 atoms): 8 s on 4 vCPUs (AMD EPYC).", "r²SCAN+rVV10 single point (8 atoms, 40 k-points, spin-polarised): 2.3 min on 4 vCPUs (Intel Xeon).", "r²SCAN+rVV10 single point, 11 runs (spin-polarised): from 40 s (16 atoms, 80 k-points, light settings) to 8.0 min (16 atoms, 180 k-points) on 16 vCPUs, summing to 24 min.", "r²SCAN+rVV10 relaxation, 4 runs (spin-polarised): from 3.8 min (16 atoms, 84 k-points, 4 steps) to 4.9 min (8 atoms, 360 k-points, 4 steps) on 16 vCPUs (Intel Xeon), summing to 17 min.", "r²SCAN+rVV10 relaxation, 2 runs (16 atoms, spin-polarised): 14 min (84 k-points, 9 steps) and 24 min (200 k-points, 6 steps) on 32 vCPUs (Intel Xeon).", "r²SCAN+rVV10 single point with band energies, 2 runs (8 atoms, 360 k-points, spin-polarised): 64 s (bands at 265 k-points) and 2.0 min (bands at 36 k-points) on 16 vCPUs.", "r²SCAN+rVV10 single point with density of states (8 atoms, 80 k-points, 640-point k-mesh for the density of states, spin-polarised): 29 s on 16 vCPUs (AMD EPYC).", "r²SCAN+rVV10+SOC single point with density of states (8 atoms, 80 k-points, 640-point k-mesh for the density of states): 4.5 min on 16 vCPUs (Intel Xeon).", "Together these used 33 vCPU-hours."]}}